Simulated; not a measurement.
{"fragment": "Al(CH2CHCH2)Cl", "formula": "AlC3H5Cl", "face": "Ni₂Al₃(10-11)", "about": "Part of a network of reactions for the thermal atomic layer deposition of Ni2Al3 on itself. The slab was cut from the crystal at rev-vdW-DF2's lattice (a = 4.023, c = 4.895 Å), and is 8.5 Å thick, with its lowest 56% of atoms held and Al outermost. In rev-vdW-DF2 it had the lowest surface energy of 27 endings of 9 low-index faces that aren't polar, each in its smallest cell, at chemical potentials midway between those of the film's equilibria with its two neighbouring solids. In rev-vdW-DF2's tests of this slab with Cl, CO and an adatom, a finer k-mesh than the energies' moved an energy of adsorption by up to 0.01 eV (0.9%), a wider cell (where the site was the same) by 0.01 eV (0.9%), and more held layers by 0.04 eV (2.9%), where the percentages are of those energies' mean size.", "method": "Plane-wave PAW DFT. rev-vdW-DF2 made the structures and vibrations, from starts that learned potentials proposed, and r²SCAN+rVV10, optB88-vdW and RPBE are single points on those structures. optB88-vdW is close kin to rev-vdW-DF2, so their agreement shows little, and RPBE has no dispersion, so it binds large fragments too weakly. A star marks what is adsorbed. Each fragment is alone in its cell on a clean face, where a film that grows is crowded and rough. Energies are electronic, with no zero-point energy unless they say so. The slab is Al60Ni30, with its lowest 50 atoms held, in a cell of 1.21 nm² by 25 Å, with a dipole correction. Its k-mesh is 2×2 shifted for structures and 3×3 for energies, which are extrapolated from a Gaussian smearing of 0.2 eV. Each energy had a search for lower electronic states. rev-vdW-DF2's also tested for a magnet, and the other methods have spin only where it found one. Free molecules and solids were relaxed in rev-vdW-DF2 too, in cells and meshes of their own, and each method has one cutoff for them and the slab. Atoms count as bonded within 1.22 times the sum of their covalent radii plus 0.1 Å, and hollows of different stacking aren't told apart. Wavenumbers are with the slab held still, so by the reduced mass the stretch of a bond to one of its atoms is too low, by up to about half where that atom is much the lighter.", "search": "The learned potential PET-MAD relaxed 112 starts, which were made by docking it at random sites. It then tried 96 changes to the lowest. Another learned potential relaxed 144 more starts. DFT relaxed 4 of the proposed structures.", "known_errors": ["Against 9 binding energies of H, O and small molecules on Ru, Rh and Ir, derived from measurements, the mean absolute error was 0.33 eV (29% of the mean size) in rev-vdW-DF2, 0.49 (43%) in r²SCAN+rVV10, 0.33 (29%) in optB88-vdW and 0.29 (25%) in RPBE. In rev-vdW-DF2, all of them were too strong. RPBE's error is mostly that of NH₃ and two alkanes, which it binds too weakly or not at all. In rev-vdW-DF2, 7 differences between them of over 0.2 eV (0.61 on average) were 25% off, and 100% had the right sign. So rev-vdW-DF2 missed our pass mark (0.2 eV and 25%, with differences under 50% off and 85% right in sign). Trends between faces are barely tested. No measured case had a halogen, a precursor or a large ligand, or was on Mo or a compound.", "In all 26 whole reactions that were checked against tabulated enthalpies (of metal halides, carbonyls and RuO₄), all four methods put the way from the gaseous precursor to the film too far uphill, by a mean 1.6 to 1.9 eV a molecule (47% to 57% of the mean size). Their spread doesn't show this error, and how it's shared among the steps is unknown.", "A random 75 early fragments were searched again, about three times as hard and from another seed. In rev-vdW-DF2 that found a state over 0.1 eV lower (3% of a mean formation energy) in 6 of them, by at most 0.8 eV. The larger ones among them had had about 50 to 65 starts on PET-MAD, where later ones have 112."], "first_starts_that_became_something_else_on_PET-MAD": {"AlCl* + CH2CHCH2*": 2}, "formation_energy_eV": {"reaction": "Al(solid) + 3 CH4(g) + HCl(g) → Al(CH2CHCH2)Cl* + 4 H2(g)", "rev-vdW-DF2": 0.12, "r²SCAN+rVV10": 0.34, "optB88-vdW": -0.11, "RPBE": 1.32, "range": "1.43 eV, 303% of their mean size (0.45 eV without RPBE)", "signs": "differ"}, "in_rev-vdW-DF2": {"bonded": "Al to 4 Al; C to 1 Al (×2); Cl to 1 Al", "bonds_to_the_slab_Å": {"Al1–Al(s)": [2.69, 2.71, 2.71, 2.79], "C5–Al(s)": [2.1], "C7–Al(s)": [2.04], "Cl10–Al(s)": [2.36]}, "own_bonds_Å": {"Al1–C2": 1.96, "Al1–C5": 2.55, "C2–C5": 1.55, "C5–C7": 1.53, "Al1–Cl10": 2.41}, "bader_charge_e": -1.66, "bader_charges_e": {"Al1": 1.17, "C2": -0.65, "C5": -0.59, "C7": -0.62, "Cl10": -0.9}, "work_function_eV": {"clean": 3.87, "with_it": 4.17}, "largest_move_of_a_slab_atom_Å": 0.44, "poses_and_their_eV_above_it_on_the_structures_mesh": [["Al to 4 Al; C to 1 Al (×2); Cl to 1 Al", 0.0], ["Al to 4 Al; C to 1 Al (×3)", 0.29], ["Al to 3 Al; C to 1 Al (×2); Cl to 1 Al", 0.39]], "structure_Å": "Al1 0.00 0.00 1.98; C2 -0.83 -1.20 3.30; H3 -1.55 -0.74 3.99; H4 -0.10 -1.77 3.88; C5 -1.52 -2.03 2.20; H6 -1.22 -3.09 2.28; C7 -3.05 -1.94 2.15; H8 -3.36 -0.89 2.36; H9 -3.51 -2.55 2.95; Cl10 1.23 2.02 2.47; Al(s) -1.59 0.97 0.04; Al(s) 1.67 -0.98 0.09; Al(s) 1.10 1.77 0.12; Al(s) -0.99 -1.76 0.18; Al(s) -3.75 -2.37 0.29"}, "run_times": ["a search for a fragment's poses with the learned potential PET-MAD (100 atoms): 723 s on 16 vCPUs (Intel Xeon).", "relaxations with a learned potential, and not DFT (100 atoms): 35 s on one shared H100.", "rev-vdW-DF2 relaxation of a slab, 5 runs (90 to 100 atoms): 31 to 139 s each on 16 vCPUs (AMD EPYC, Intel Xeon).", "rev-vdW-DF2 single point on a slab, with a search for lower electronic states, 3 runs (90 to 100 atoms): 43 to 650 s each on 16 vCPUs (AMD EPYC, Intel Xeon).", "r²SCAN+rVV10 single point on a slab, with a search for lower electronic states, 2 runs (90 to 100 atoms): 135 to 144 s each on 16 vCPUs (AMD EPYC).", "optB88-vdW single point on a slab, with a search for lower electronic states, 2 runs (90 to 100 atoms): 32 to 68 s each on 16 vCPUs (AMD EPYC).", "RPBE single point on a slab, with a search for lower electronic states, 2 runs (90 to 100 atoms): 42 to 43 s each on 16 vCPUs (AMD EPYC).", "rev-vdW-DF2 force constants of an adsorbate by finite differences in the DFT code, 2 runs (100 atoms): 513 to 1,352 s each on 16 vCPUs (AMD EPYC, Intel Xeon)."]}